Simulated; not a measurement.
{"formula": "FeOCl", "space_group": "Pmmn", "property": "relaxed structure and ground state", "method": {"name": "PBEsol", "program": "dft", "in_general": "The crystal is relaxed with density functional theory in a plane-wave PAW code, using PBEsol, a GGA functional, with spin. DFT starts from a learned potential's guess (PET-MAD or PET-OMat) where that lies near the starting structure, and from the starting structure too where the guess goes far. A few collinear magnetic orders are tried wherever a moment survives, and the relaxation keeps the starting symmetry unless such an order lowers it. All this is at 0 K, for perfectly ordered crystals, without zero-point energy, spin–orbit coupling, a Hubbard U or long-range dispersion forces."}, "structure": {"origin_choice": 2, "cell": {"a": 3.324, "b": 3.64, "c": 8.16}, "sites": [["Fe", "2a", 0.25, 0.25, 0.1148], ["O", "2b", 0.25, 0.75, 0.0495], ["Cl", "2b", 0.25, 0.75, 0.685]], "relaxed_in": "PBEsol", "starting_structure": "a measured one from the Crystallography Open Database", "before_relaxation": {"space_group": "Pmmn", "origin_choice": 2, "cell": {"a": 3.302, "b": 3.78, "c": 7.917}, "sites": [["Fe", "2a", 0.25, 0.25, 0.1157], ["O", "2b", 0.25, 0.75, 0.0483], ["Cl", "2b", 0.25, 0.75, 0.67]]}}, "values": {"volume_Å3_per_atom": 16.45, "density_g_per_cm3": 3.61, "formation_energy_eV_per_atom": -1.05, "band_gap_eV": 0.14, "least_direct_gap_eV": 0.32, "magnetic_order": "antiferromagnetic", "net_spin_moment_μB_per_formula_unit": 0.0, "largest_atomic_spin_moment_μB": 3.3}, "measured": ["Measured at an unlisted temperature: a = 3.302 Å, b = 3.780 Å and c = 7.917 Å (Lind, Acta Crystallographica B 26, 1058, 1970; COD 2106381). The relaxed volume is 0.1% smaller. In the measured cell, the relaxed fractional coordinates put every atom within 0.12 Å of its measured place."], "notes_on_the_results": {"notes": ["Relaxed FeOCl: space group Pmmn, 6 atoms in the primitive cell, 16.45 Å³ per atom, 3.61 g/cm³", "Neighbours: Fe has 4 O (2 at 1.90 and 2 at 2.13 Å, the nearest two 147° apart) and 2 Cl at 2.33 Å [FeO₄Cl₂ octahedron, uneven bonds, angles 80 to 102°]. O has 4 Fe (2 at 1.90 and 2 at 2.13 Å, the nearest two 147° apart). Cl has 2 Fe at 2.33 Å (91° apart). The shortest Fe–Fe distance is 3.10 Å.", "The strongest bonds, judged by their lengths, form layers, and the shortest contact between those is Cl–Cl at 3.90 Å.", "Formation energy: −1.050 eV per atom, from hcp Fe (space group P6_3/mmc, antiferromagnetic in PBEsol, unlike the real metal; PBEsol puts this form 37 meV per atom lower than bcc Fe), O₂ molecules and Cl₂ molecules.", "Magnetism: antiferromagnetic, with no net moment. Spins are opposed in half of the Fe–Fe pairs at 3.10 Å and in all at 3.32 Å. The spins form alternating (110) layers, 2.5 Å apart. The pairs that O bridges at over 140° are Fe–O–Fe at 3.64 Å (147°), all opposed. The moments within atomic spheres, whose radii are about 0.4 of each atom's shortest bond and so grow with it, are Fe ±3.30 μB.", "This is the lowest state found from 12 collinear starts. On the structure relaxed from parallel spins, rougher runs with fewer k-points give the states these energies in meV per Fe, by the share of Fe–Fe pairs that are opposed: this order (half at 3.01 Å, all at 3.23 Å, all at 3.72 Å and half at 6.91 Å), −226; half at 3.01 Å, half at 3.23 Å, all at 3.72 Å and half at 6.91 Å, −216; half at 3.01 Å, none at 3.23 Å, all at 3.72 Å and half at 6.91 Å, −188; 3/4 at 3.01 Å, half at 3.23 Å, half at 3.72 Å and 1/4 at 6.91 Å, −141; parallel, 0. With each relaxed and with the full k-points, this state lies 309 meV per Fe below parallel spins. The list leaves out further states, from −139 up.", "This order strains the crystal by up to 1.0%, which is averaged out in the structure above.", "Band gap (PBEsol): 0.14 eV, indirect. The least direct gap is 0.32 eV. That is in the zone of the magnetic cell, which is twice as large as the crystal's primitive cell and folds its bands."]}, "run_times": {"this_calculation": ["PBEsol single point, 13 runs: from 2 s (6 atoms, 192 k-points, light settings) to 54 s (12 atoms, 96 k-points, spin-polarised, light settings) on 4 vCPUs, summing to 3.5 min.", "PBEsol single point, 4 runs (24 atoms, spin-polarised, light settings): from 10 s (54 k-points) to 32 s (48 k-points) on 16 vCPUs (Intel Xeon), summing to 96 s.", "PBEsol relaxation, 3 runs (6 atoms): from 70 s (432 k-points, 8 steps) to 2.0 min (336 k-points, spin-polarised, 16 steps) on 4 vCPUs, summing to 5.2 min.", "PBEsol relaxation, 4 runs (spin-polarised): from 11 s (12 atoms, 192 k-points, 2 steps) to 83 s (6 atoms, 880 k-points, 11 steps) on 16 vCPUs, summing to 2.9 min.", "PBEsol single point with band energies, 3 runs (12 atoms, 192 k-points, spin-polarised): from 6 s (bands at 15 k-points) to 39 s (bands at 210 k-points) on 16 vCPUs, summing to 56 s.", "Together these used 2.0 vCPU-hours."]}}